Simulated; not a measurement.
{"formula": "KFeCl3", "space_group": "Pnma", "property": "relaxed structure and formation energy", "method": {"name": "r²SCAN+U (U = 2.5 eV on Fe)", "program": "dft", "known_error": "On oxides and halides with a U in our tests, it missed measured formation enthalpies by 0.03 eV per atom and volumes by 1% on average. Its competing phases and elements may have used any of our builds. Put on one zero, their energies agreed within 0.13 meV per atom in nine of ten, but about one magnetic run in fifty ended in another state."}, "notes": ["The hull is built from a list of measured and predicted phases of these elements, in the same method. Most of those were relaxed by a learned potential and then loosely by DFT, which in a few left the potential's cell as it was.", "The energies of the metals with a U, and of O₂, F₂ and Cl₂, each have a shift that is fitted to measured formation enthalpies.", "A label such as Cl1 counts that element's sites, in the structure's order.", "The formation energy is relative to bcc K, Fe's fitted energy and Cl₂'s fitted energy.", "In our tests on five chlorides and bromides, the gap in r²SCAN with a U was up to 1.5 eV too narrow.", "r²SCAN+U can choose the wrong magnetic order, or give one to a crystal that really has none."], "caution": "Some of these results are doubtful; see the notes after them.", "values": {"formation_energy_eV_per_atom": -1.655, "energy_above_hull_meV_per_atom": 0, "band_gap_eV": 3.39, "gap_is_direct": false, "least_direct_gap_eV": 3.42, "density_g_per_cm3": 2.8, "volume_Å3_per_atom": 23.91, "magnetic_order": "antiferromagnetic", "kind_of_order_is_decided_in_this_method": false, "net_moment_μB_per_formula_unit": 0.0, "dimensions_of_bonding": 3, "is_polar": false, "nearest_neighbours_Å": {"Fe–Cl": 2.36, "K–Cl": 3.2}, "neighbours": {"K": "9 Cl (8 at 3.20 to 3.29 and 1 at 3.81 Å)", "Fe": "6 Cl at 2.36 to 2.61 Å [FeCl₆ octahedron, uneven bonds, angles 82 to 100°]", "Cl1": "1 Fe at 2.36 Å and 4 K at 3.20 Å", "Cl2": "2 Fe at 2.53 Å (100° apart) and 3 K (2 at 3.20 and 1 at 3.28 Å)", "Cl3": "3 Fe (1 at 2.46 and 2 at 2.61 Å) and 2 K at 3.29 and 3.81 Å"}, "shortest_distances_of_other_pairs_Å": {"Fe–Fe": 3.76, "K–K": 3.86, "K–Fe": 3.99}, "lowest_mixture_of_other_formulas": [{"formula": "K3Fe2Cl7", "space_group": "I4/mmm", "share_of_atoms": 0.8, "formation_energy_eV_per_atom": -1.734, "structure_is_by_analogy": true}, {"formula": "FeCl2", "space_group": "C2/m", "share_of_atoms": 0.2, "formation_energy_eV_per_atom": -1.209, "structure_is_from": "the Materials Project"}], "energy_above_that_mixture_meV_per_atom": -27}, "measured": ["Measured at an unlisted temperature: a = 8.712 Å, b = 3.845 Å and c = 14.150 Å (Amit et al., Israel Journal of Chemistry 12, 827, 1974; COD 1523981). The relaxed volume is 0.9% larger. In the measured cell, the relaxed fractional coordinates put every atom within 0.21 Å of its measured place.", "Measured: volume 23.70 Å³/atom (diffraction).", "Measured: volume 23.71 Å³/atom (diffraction)."], "structure": {"cell": {"a": 8.776, "b": 3.859, "c": 14.117}, "sites": [["K", "4c", 0.06, 0.25, 0.1732], ["Fe", "4c", 0.3363, 0.25, 0.9483], ["Cl", "4c", 0.2262, 0.25, 0.7954], ["Cl", "4c", 0.3237, 0.25, 0.5071], ["Cl", "4c", 0.478, 0.25, 0.099]], "relaxed_in": "r²SCAN+U (U = 2.5 eV on Fe)", "before_relaxation": {"source": "a measured one from the Crystallography Open Database", "space_group": "Pnma", "cell": {"a": 8.712, "b": 3.845, "c": 14.15}, "sites": [["K", "4c", 0.062, 0.25, 0.175], ["Fe", "4c", 0.329, 0.25, 0.949], ["Cl", "4c", 0.235, 0.25, 0.782], ["Cl", "4c", 0.33, 0.25, 0.504], ["Cl", "4c", 0.488, 0.25, 0.096]]}}, "notes_on_the_results": {"notes": ["DFT reaches this structure both by itself and after a learned potential has taken the relaxation's first steps. No distortion of lower symmetry was looked for, except any that an order of spins or orbitals brings, so the crystal may be unstable against one.", "An atom of Fe has a shortest bond of 2.36 Å, against 2.49 in the starting structure.", "Through its 6 Cl, Fe shares edges with 4 Fe. That count leaves out K.", "Another structure of this formula, one built by analogy with a form of CsFeCl₃, in space group C2/m, lies 27 meV per atom above the crystal.", "The relaxed crystal is itself among the listed phases, one from the Materials Project, and the Materials Project or the COD lists a sample in its space group.", "The magnetic order is undecided, since the lowest states are too close to rank with confidence.", "Occupations of the d shells' natural orbitals, out of 1 for each spin, with U = 2.5 eV on Fe: Fe, majority 1.00 × 5 and minority 0.99, 0.15, 0.07, 0.03 × 2.", "The electrons with a U may settle in several states, and this is the lowest that a search found in this cell.", "The band gap is indirect, from a point near k = (0.47, 0.24, 0.33) to the zone-boundary point k = (0, 0.5, 0). The least direct gap lies at a point near k = (0.47, 0.24, 0). Here k is in the reciprocal axes of the conventional cell."]}, "run_times": {"relaxation_and_ground_state": ["r²SCAN+U single point, 16 runs (20 atoms): from 10 s (20 k-points, light settings) to 39 s (20 k-points, spin-polarised, light settings) on 4 vCPUs (AMD EPYC), summing to 7.3 min.", "r²SCAN+U single point, 9 runs (spin-polarised): from 17 s (40 atoms, 12 k-points, light settings) to 50 s (20 atoms, 84 k-points) on 16 vCPUs (AMD EPYC), summing to 4.0 min.", "r²SCAN+U search for the lowest filling of the orbitals, 3 runs (20 atoms, 6 k-points, spin-polarised, light settings): 21 s to 2.4 min each on 4 vCPUs (AMD EPYC), summing to 4.5 min.", "r²SCAN+U relaxation, 2 runs (20 atoms, spin-polarised): 16 s (20 k-points, 5 steps) and 20 s (16 k-points, 4 steps) on 16 vCPUs (AMD EPYC).", "r²SCAN+U single point with band energies, 2 runs (20 atoms, 84 k-points, spin-polarised): 49 s (bands at 121 k-points) and 52 s (bands at 88 k-points) on 16 vCPUs (AMD EPYC).", "Together these used 2.5 vCPU-hours."]}}